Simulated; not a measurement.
{"formula": "CsPaTeO6", "space_group": "Imma", "property": "spin–orbit splittings at the band edges", "method": {"name": "r²SCAN with spin–orbit coupling", "program": "dft", "known_error": "In our tests on 11 semiconductors with no atom heavier than tellurium, r²SCAN's split-off energies were typically 5% under the measured ones (in Carrier and Wei, arXiv:cond-mat/0403409), while its gaps are usually too narrow, and its spin splittings have had only one test against measurement (Sakano et al., arXiv:1205.3005)."}, "notes": ["The bands, and so the gap, were made self-consistent with spin–orbit coupling, with no atom moved.", "The crystal has an inversion, which with time reversal keeps every level twofold, so no band's spins are split.", "Coordinates of k are in the reciprocal axes of the conventional cell.", "The remaining notes are on the crystal's structure and ground state.", "Few compounds of Pa have been made, so a missing competing phase is likelier than usual.", "Where empty 5f levels set the gap, that in r²SCAN can be far narrower than a hybrid functional's, and we haven't tested it against measurement.", "With spin–orbit coupling a gap in r²SCAN is usually too narrow, so it needn't be nearer the real one than the gap without."], "values": {"r²SCAN_gap_without_the_coupling_eV": 2.81, "r²SCAN_gap_with_the_coupling_eV": 2.71, "valence_top_at": "zone-boundary point k = (0, 0, 1)", "conduction_bottom_at": "zone-boundary point k = (0, 0, 1)", "valence_spin_splitting_meV": 0, "valence_spin_splitting_coefficient_α_eV_Å": 0, "conduction_spin_splitting_meV": 0, "conduction_spin_splitting_coefficient_α_eV_Å": 0}, "structure": {"cell": {"a": 7.39, "b": 7.933, "c": 10.935}, "sites": [["Cs", "4e", 0, 0.25, 0.6149], ["Pa", "4a", 0, 0, 0], ["Te", "4c", 0.25, 0.25, 0.25], ["O", "4e", 0, 0.25, 0.3083], ["O", "4e", 0, 0.25, 0.9269], ["O", "16j", 0.2044, 0.0789, 0.1312]], "relaxed_in": "r²SCAN", "starting_structure": "a calculated one from the Alexandria database"}, "ground_state": {"method": "r²SCAN", "program": "dft", "energy_above_hull_meV_per_atom": 0, "magnetic_order": "none"}, "notes_on_the_results": {"notes": ["Without the coupling, the valence edge at the zone-boundary point k = (0, 0, 1) has three levels within 515 meV. With it, the second pair of levels there lies 182 meV lower than the first, and the third 624 meV lower. The closest fit to one threefold level has a split-off energy of 292 meV. That doesn't count as a value, since levels so far apart may be unrelated, and fit by chance.", "Without the coupling, the conduction edge isn't a threefold level that lies clear of the other bands, so it gets no split-off energy."]}, "run_times": {"this_property": ["r²SCAN+SOC single point with band energies (18 atoms, 3×3×3 k-mesh, with a search for the band edges over many further k-points): 8 s on 16 vCPUs (AMD EPYC)."]}}